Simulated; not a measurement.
{"formula": "MgTi2O5", "space_group": "Cmc2_1", "property": "piezoelectric response", "method": {"name": "r²SCAN, from the Berry phases and stresses of strained cells, the Born charges and the vibrations at Γ, at 0 K", "program": "dft", "known_error": "In our tests of r²SCAN on three crystals like wurtzite, d₃₃ was 2 to 20% from the measured one, and a soft crystal's coefficients, or those whose electrons' and atoms' parts largely cancel, can be much further off."}, "notes": ["The coefficients are the independent ones of one domain, in Voigt's notation, with x along a and y in the plane of a and b. e is for a held strain, and d for a free crystal. Both change sign in the inverted crystal.", "The remaining notes are on the crystal's structure and ground state.", "In a wide-gap oxide of Ti, V, Nb, Ta, Mo or W, the gap in r²SCAN is typically 0 to 15% below the measured edge of absorption, by our tests."], "values": {"largest_longitudinal_e_C_per_m2": 1.02, "largest_longitudinal_d_pC_per_N": 3.6, "largest_shear_d_pC_per_N": 11.9, "size_of_hydrostatic_d_pC_per_N": 1.2, "largest_longitudinal_g_mV_m_per_N": 10.3, "largest_thickness_coupling_k2_percent": 0.7, "largest_shear_thickness_coupling_k2_percent": 1.5, "largest_clamped_film_e31f_C_per_m2": 1.15, "largest_harvesting_figure_GPa": 2.6, "e_C_per_m2": {"e15": -0.21, "e24": -0.39, "e31": -1.05, "e32": 0.86, "e33": -1.02}, "d_pC_per_N": {"d15": -2.0, "d24": -5.2, "d31": -5.0, "d32": 6.9, "d33": -3.1}, "elastic_constants_GPa": {"C11": 322, "C12": 142, "C13": 134, "C22": 267, "C23": 84.1, "C33": 301, "C44": 74.3, "C55": 103, "C66": 45.6}}, "structure": {"cell": {"a": 3.742, "b": 9.848, "c": 9.85}, "sites": [["Mg", "4a", 0, 0.1438, 0], ["Ti", "4a", 0, 0.1348, 0.3787], ["Ti", "4a", 0, 0.1852, 0.6824], ["O", "4a", 0, 0.043, 0.8141], ["O", "4a", 0, 0.0482, 0.5527], ["O", "4a", 0, 0.2539, 0.1974], ["O", "4a", 0, 0.2935, 0.5129], ["O", "4a", 0, 0.3186, 0.8549]], "relaxed_in": "r²SCAN", "starting_structure": "a calculated one from the Materials Project"}, "ground_state": {"method": "r²SCAN", "program": "dft", "energy_above_hull_meV_per_atom": 23, "magnetic_order": "none"}, "notes_on_the_results": {"notes": ["The longitudinal e is largest in size along c, at −1.02 C/m². Of that, −0.18 comes from the electrons with the atoms held, and −0.84 from the atoms' shifts, to which the vibration at 218 cm⁻¹ (46% O, 36% Ti and 17% Mg, by kinetic energy) gives −1.09.", "A plate's most nearly longitudinal thickness vibration has a coupling k² of up to 0.7%, with the plate's normal along (x, y, z) = (0.47, 0.00, 0.88). Along it, the static permittivity with the cell held is 50.2, and the stiffness against stretching is 315 GPa. A shear thickness vibration's k² is up to 1.5%, with the normal along (x, y, z) = (0.00, 0.89, 0.45). Its motion is along (x, y, z) = (0.00, −0.42, 0.91), with an e of 0.55 C/m² in size and a stiffness at zero field of 90.6 GPa. The static permittivity along that normal is 24.4.", "In a film that its substrate holds in the plane, the transverse coefficient e₃₁,f, which is the charge on its faces for a stretch in the plane, is up to 1.15 C/m² in size, with the film's normal along c. With that normal, e₃₁,f is +1.15 C/m² for a stretch along (x, y, z) = (0.00, 1.00, 0.00), against −0.60 for one across that. Of the +1.15, +0.29 comes from the electrons with the atoms held, and +0.86 from the atoms' shifts, to which the vibration at 138 cm⁻¹ (73% O, 16% Ti and 11% Mg, by kinetic energy) gives +0.89. The harvesting figure e₃₁,f²/ε is up to 2.6 GPa, with the normal along (x, y, z) = (0.33, 0.00, 0.94), where e₃₁,f is 1.11 C/m² in size and the film's relative permittivity is 54.3.", "In size, the largest longitudinal d is 3.6 pC/N, along (x, y, z) = (0.64, 0.00, 0.77). The largest voltage coefficient g of a plate with electrodes on its faces, which is d over the free crystal's permittivity, both along its normal, is 10.3 mV m/N, along (x, y, z) = (0.83, 0.00, 0.55). The largest shear coefficient of any cut is 11.9 pC/N in size, with the field along c, and the shear in the plane normal to the field. The hydrostatic coefficient, which is the polarisation that an equal pressure on all sides gives, is 1.2 pC/N in size. For a field along the polar axis, in whichever sense gives the larger result, the least of the three principal strain coefficients is −5.0 pC/N.", "The remaining notes are on the crystal's structure and ground state.", "The crystal lies 23 meV per atom above another structure of this formula, one from the Materials Project in space group Cmcm."]}, "run_times": {"this_property": ["r²SCAN DFPT Γ-point phonons, permittivity and Born charges with their ground state (16 atoms, 48 k-points, further k-points of its own for the field's response): 31 s on 16 vCPUs (AMD EPYC).", "r²SCAN single point with Berry-phase polarisation, 7 runs (16 atoms, 147 k-points): 20 to 27 s each on 4 vCPUs (AMD EPYC), summing to 2.9 min.", "Together these used 20 vCPU-minutes."]}}